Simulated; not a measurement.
{"formula": "La3Ru2Ga3", "space_group": "C2/m", "property": "Mössbauer parameters", "of": {"nucleus": "99Ru"}, "method": {"name": "r²SCAN", "program": "dft", "known_error": "In our tests its isomer shifts missed 11 measured ones by 0.06 mm/s on average, of a range of 1.9."}, "notes": ["The parameters are for atoms at rest. Velocities are for the γ ray of 89.4 keV. The coupling is eQVzz, for the excited level's tabulated quadrupole moment Q of +231 mb (Stone, IAEA, INDC(NDS)-0833, 2021).", "The isomer shift is against Ru metal, from the density at the nucleus by a straight line that is fitted to the measured shifts of 11 sites. Four of those are complex ions, which we calculated in salts of our own choice. We haven't compared this nucleus's calculated couplings with measured ones."], "values": {"sites": {"Ru": {"isomer_shift_mm_per_s": -0.2, "quadrupole_coupling_mm_per_s": 1.38, "Vzz_1e21_V_per_m2": 17.9, "asymmetry": 0.71, "Vzz_axis": "towards a neighbouring La"}}}, "structure": {"cell": {"a": 16.152, "b": 4.598, "c": 5.099, "beta": 97.88}, "sites": [["La", "2a", 0, 0, 0], ["La", "4i", 0.1622, 0, 0.5634], ["Ru", "4i", 0.2071, 0, 0.0851], ["Ga", "2d", 0, 0.5, 0.5], ["Ga", "4i", 0.3578, 0, 0.949]], "relaxed_in": "r²SCAN", "starting_structure": "a calculated one from the Open Quantum Materials Database"}, "ground_state": {"method": "r²SCAN", "program": "dft", "energy_above_hull_meV_per_atom": 67, "magnetic_order": "none"}, "notes_on_the_results": {"notes": ["By Löwdin's projections, Ru's d orbitals hold 7.48 electrons, and dxy + dx²−y² − (dxz + dyz)/2 − dz² is −0.09, with z along the axis of Vzz. These counts move charge from anions to cations, so they compare only between sites with like neighbours, and to about 0.03 electron. A positive imbalance makes Vzz more positive, but uneven p orbitals, which aren't counted, often outweigh it."]}, "run_times": {"this_property": ["r²SCAN single point with electric field gradients, 2 runs (8 atoms): 15 s (1,080 k-points) and 39 s (2,250 k-points) on 16 vCPUs (AMD EPYC).", "r²SCAN single point (8 atoms, 540 k-points): 14 s on 16 vCPUs (AMD EPYC).", "Together these used 18 vCPU-minutes."]}}